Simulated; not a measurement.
{"step": "Al(CH3CH(CH2)CH3)(dmap)* → Al(dmap)* + CH3CH(CH2)CH3*", "abbreviations": {"CH3CH(CH2)CH3": "isobutyl, C4H9", "dmap": "1-dimethylamino-2-propoxide, C5H12NO"}, "face": "θ-CuAl₂(001)", "about": "Part of a network of reactions for the thermal atomic layer deposition of CuAl2 on itself. The slab was cut from the crystal at rev-vdW-DF2's lattice (a = 6.044, c = 4.870 Å), and is 7.1 Å thick, with its lowest 55% of atoms held and Al outermost. In rev-vdW-DF2 it had the lowest surface energy of 29 endings of 9 low-index faces that aren't polar, each in its smallest cell, at chemical potentials midway between those of the film's equilibria with its two neighbouring solids. In rev-vdW-DF2's tests of this slab with Cl, CO and an adatom, a finer k-mesh than the energies' moved an energy of adsorption by up to 0.07 eV (5.8%), a wider cell (where the site was the same) by 0.02 eV (1.8%), and more held layers by 0.10 eV (8.0%), where the percentages are of those energies' mean size. The film is taken to be this form of the crystal, though it may grow in another, or be amorphous.", "method": "Plane-wave PAW DFT in our DFT code. rev-vdW-DF2 made the structures and vibrations, from starts that learned potentials proposed, and r²SCAN+rVV10, optB88-vdW and RPBE are single points on those structures. optB88-vdW is close kin to rev-vdW-DF2, so their agreement shows little, and RPBE has no dispersion, so it binds large fragments too weakly. A star marks what is adsorbed. Each fragment is alone in its cell on a clean face, where a film that grows is crowded and rough. Energies are electronic, with no zero-point energy unless they say so. The slab is Al80Cu30, with its lowest 60 atoms held, in a cell of 1.83 nm² by 25 Å, with a dipole correction. Its k-mesh is 2×2 shifted for structures and 3×3 for energies, which are extrapolated from a Gaussian smearing of 0.2 eV. Each energy had a search for lower electronic states. rev-vdW-DF2's also tested for a magnet, and the other methods have spin only where it found one. Wavenumbers are with the slab held still, so by the reduced mass the stretch of a bond to one of its atoms is too low, by up to about half where that atom is much the lighter. Reactants and products are each at their lowest found, and apart, from runs that aren't among those timed here. Atoms count as bonded within 1.22 times the sum of their covalent radii plus 0.1 Å, and hollows of different stacking aren't told apart.", "search": "The learned potential PET-MAD began 18 scans and 40 guesses with the bonds half made, and refined the lowest, which it also tried at 24 other places. Another learned potential climbed from 32 copies of the lowest tops. DFT tried 3 of the lowest paths, and a lower one may exist. Moves between sites and conformers are taken to be faster than the step. One calculator jumped between all these structures, which is the likely cause of any warning on its trajectory's energy.", "known_errors": ["Against 15 barriers of small molecules on Ru, Rh, Ir and NiAl, derived from measurements (three are those of functionals that match molecular beams, one of them RPBE), the mean absolute error was 0.41 eV (46% of the mean size) in rev-vdW-DF2, 0.50 (55%) in r²SCAN+rVV10, 0.35 (39%) in optB88-vdW and 0.16 (18%) in RPBE. On average rev-vdW-DF2 put the 7 from the gas 0.56 eV (77%) too low, the 5 splittings on the surface 0.29 eV (31%) too low and the 3 recombinations 0.28 eV (22%) too high. In rev-vdW-DF2, 29 differences between them of over 0.2 eV (0.87 on average) were 58% off, and 86% had the right sign. So rev-vdW-DF2 missed our pass mark (0.2 eV and 25%, with differences under 50% off and 85% right in sign). RPBE met it. Trends between faces are barely tested. No measured case had a halogen, a precursor or a large ligand, or was on Mo or a silicide.", "In all 26 whole reactions that were checked against tabulated enthalpies (of metal halides, carbonyls and RuO₄), all four methods put the way from the gaseous precursor to the film too far uphill, by a mean 1.6 to 1.9 eV a molecule (47% to 57% of the mean size). Their spread doesn't show this error, and how it's shared among the steps is unknown.", "A random 162 steps were searched again on PET-MAD alone, about three times as hard and from another seed. In rev-vdW-DF2 its top was over 0.1 eV lower (about 14% of a typical barrier) in 24, and that much higher in 11. Only 10 of the lower ones were converged saddles that lead to the products, and those were at most 0.5 eV lower.", "As a test of the program alone, VASP made r²SCAN+rVV10 single points on the same structures for 1099 steps of smaller fragments without spin. Its barriers differed from our DFT code's by a mean 0.004 eV (0.6% of their mean size), and by at most 0.03."], "outcome": "The top is a saddle that was converged on DFT's forces, with a negative curvature along its mode. DFT relaxations from its two sides gave the structures before and after it. Those could stop at 0.05 eV/Å, so either may be a shelf and no true minimum.", "top_above_the_reactants_eV": {"rev-vdW-DF2": 0.63, "r²SCAN+rVV10": 0.6, "optB88-vdW": 0.71, "RPBE": 0.78, "range": "0.18 eV, 26% of their mean size (0.11 eV without RPBE)"}, "reaction_energy_eV": {"rev-vdW-DF2": 0.32, "r²SCAN+rVV10": 0.33, "optB88-vdW": 0.39, "RPBE": 0.1, "range": "0.29 eV, 102% of their mean size (0.07 eV without RPBE)", "signs": "agree"}, "rates": {"about": "By transition-state theory, at kT/h over the highest in free energy of the top and the two sides, with no tunnelling, diffusion or count of equivalent paths. Where two fragments meet, a constant is per site, and is to be multiplied by both coverages. The adsorbate's atoms vibrate harmonically on a rigid slab, with imaginary modes and those under 50 cm⁻¹ raised to that, which understates the entropy of what is loosely bound.", "°C": [200, 300, 400], "forward": {"rev-vdW-DF2_zero_point_change_to_the_top_eV": -0.03, "rev-vdW-DF2_prefactor_over_the_top_at_300_°C_per_s": "2.9e+12", "log10_rate_constant_per_s": {"rev-vdW-DF2": [6.1, 7.3, 8.1], "r²SCAN+rVV10": [6.4, 7.5, 8.3], "optB88-vdW": [5.2, 6.5, 7.4], "RPBE": [4.5, 5.9, 6.9], "range": [1.9, 1.6, 1.4], "range_without_RPBE": [1.2, 1.0, 0.9]}}, "backward": {"rev-vdW-DF2_zero_point_change_to_the_top_eV": -0.01, "rev-vdW-DF2_prefactor_over_the_top_at_300_°C_per_s": "7.2e+11", "log10_rate_constant_per_s": {"rev-vdW-DF2": [8.8, 9.3, 9.7], "r²SCAN+rVV10": [9.1, 9.6, 9.9], "optB88-vdW": [8.6, 9.1, 9.5], "RPBE": [4.8, 6.0, 6.9], "range": [4.3, 3.6, 3.0], "range_without_RPBE": [0.5, 0.5, 0.4]}}}, "in_rev-vdW-DF2": {"apart": {"Al(CH3CH(CH2)CH3)(dmap)*": "Al to 3 Al; O to 1 Al", "Al(dmap)*": "Al to 4 Al and 1 Cu; O to 1 Al", "CH3CH(CH2)CH3*": "C to 1 Al"}, "along_the_path": {"before": {"eV_against_the_top_on_the_structures_mesh": -0.31, "parting_Al1–C2_Å": 2.02, "bonded": "Al to 2 Al; O to 1 Al"}, "top": {"eV_against_the_top_on_the_structures_mesh": 0.0, "parting_Al1–C2_Å": 2.38, "bonded": "Al to 4 Al and 1 Cu; C to 1 Al; O to 1 Al"}, "after": {"eV_against_the_top_on_the_structures_mesh": -0.18, "parting_Al1–C2_Å": 3.38, "bonded": "Al to 4 Al and 1 Cu; C to 1 Al; O to 1 Al"}}, "at_the_top": {"bonds_to_the_slab_Å": {"Al1–Cu(s)": [2.59], "Al1–Al(s)": [2.6, 2.69, 2.94, 3.02], "C2–Al(s)": [2.19], "O21–Al(s)": [1.91]}, "own_bonds_Å": {"Al1–C2": 2.38, "C2–C5": 1.55, "C5–C7": 1.53, "C5–C11": 1.53, "C15–C19": 1.52, "Al1–O21": 1.89, "C19–O21": 1.44, "C19–C22": 1.53, "Al1–N25": 2.17, "C22–N25": 1.49, "N25–C26": 1.49, "N25–C30": 1.48}, "bader_charge_e": -0.57, "bader_charges_e": {"Al1": 1.29, "C2": -0.74, "C5": 0.07, "C7": 0.01, "C11": 0.02, "C15": 0.02, "C19": 0.48, "O21": -1.44, "C22": 0.29, "N25": -1.11, "C26": 0.27, "C30": 0.3}, "work_function_eV": {"clean": 4.06, "with_it": 2.94}, "d_band_centre_of_the_bonded_atoms_when_clean_eV": -3.81, "largest_move_of_a_slab_atom_Å": 0.39, "wavenumbers_cm-1": "19i 40 53 61 63 69 110 124 134 150 150 163 197 200 231 240 245 256 259 282 295 305 354 366 384 397 416 466 492 502 516 542 599 794 814 846 886 908 920 928 938 984 995 1003 1045 1053 1067 1079 1116 1146 1150 1160 1169 1190 1229 1254 1268 1289 1297 1313 1339 1350 1351 1358 1362 1387 1414 1420 1425 1427 1430 1432 1438 1440 1445 1446 1451 1457 2773 2845 2864 2908 2910 2911 2916 2917 2926 2931 2971 2976 2978 2991 2993 2994 3003 3006 3009 3017 3047", "structure_Å": "Al1 0.00 0.00 1.70; C2 -0.89 -2.09 2.43; H3 -0.10 -2.86 2.37; H4 -0.54 -1.43 3.25; C5 -2.20 -2.71 2.96; H6 -2.75 -3.17 2.11; C7 -3.14 -1.68 3.58; H8 -4.13 -2.11 3.78; H9 -2.74 -1.31 4.54; H10 -3.28 -0.81 2.91; C11 -1.91 -3.85 3.94; H12 -1.30 -4.63 3.46; H13 -2.84 -4.32 4.29; H14 -1.36 -3.48 4.82; C15 3.35 -1.67 3.51; H16 2.71 -2.53 3.77; H17 4.03 -1.97 2.70; H18 3.96 -1.40 4.39; C19 2.51 -0.49 3.07; H20 3.17 0.34 2.75; O21 1.67 -0.83 1.95; C22 1.56 -0.01 4.17; H23 1.04 -0.89 4.60; H24 2.11 0.49 4.98; N25 0.52 0.89 3.60; C26 1.09 2.25 3.38; H27 1.97 2.19 2.72; H28 1.37 2.70 4.35; H29 0.33 2.88 2.88; C30 -0.64 1.02 4.51; H31 -1.41 1.62 4.01; H32 -0.34 1.52 5.45; H33 -1.05 0.03 4.74; Cu(s) 0.17 -0.10 -0.89; Al(s) -1.79 1.29 0.33; Al(s) 1.66 1.79 -0.07; Al(s) -1.25 -1.90 0.27; Al(s) 2.04 -1.50 0.20"}}, "notes": ["Whatever has over nine atoms other than H is in a wider cell than the rest. Each energy is taken against its own cell's clean slab."], "run_times": ["a search for a fragment's poses with the learned potential PET-MAD (143 atoms): 1,055 s on 16 vCPUs (AMD EPYC).", "a search for a step's saddles with the learned potential PET-MAD (143 atoms): 3,250 s on 16 vCPUs (Intel Xeon).", "rev-vdW-DF2 search for a saddle and its ends in our DFT code, with the learned potential PET-MAD choosing the steps, 2 runs (143 atoms): 1,022 to 8,014 s each on 16 vCPUs (Intel Xeon).", "rev-vdW-DF2 relaxation of a slab in our DFT code (110 atoms): 31 s on 16 vCPUs (AMD EPYC).", "rev-vdW-DF2 single point on a slab in our DFT code, with a search for lower electronic states, 3 runs (110 to 143 atoms): 31 to 255 s each on 16 vCPUs (AMD EPYC).", "r²SCAN+rVV10 single point on a slab in our DFT code, with a search for lower electronic states, 2 runs (110 to 143 atoms): 165 to 217 s each on 16 vCPUs (AMD EPYC).", "optB88-vdW single point on a slab in our DFT code, with a search for lower electronic states, 2 runs (110 to 143 atoms): 64 to 66 s each on 16 vCPUs (AMD EPYC).", "RPBE single point on a slab in our DFT code, with a search for lower electronic states, 2 runs (110 to 143 atoms): 41 to 244 s each on 16 vCPUs (AMD EPYC, Intel Xeon).", "searches for saddles and their ends with a learned potential, and not DFT (143 atoms): 24 s on one shared H100.", "rev-vdW-DF2 force constants of an adsorbate by finite differences in our DFT code, 6 runs (143 atoms): 649 to 2,698 s each on 16 vCPUs (AMD EPYC, Intel Xeon)."]}